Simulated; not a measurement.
{"formula": "Cs2Rb3IrO6", "space_group": "C2/m", "property": "plasma frequency and Fermi velocity", "method": {"name": "r²SCAN", "program": "The DFT code and BoltzTraP2 26.3.1", "known_error": "In our tests on 28 metals, its plasma frequencies missed the measured ones by 13% in the median and were mostly too high, most of all in the magnets Fe and FeSn, at 1.7 and 2.6 times the measured."}, "notes": ["BoltzTraP2 interpolated the bands from 1910 irreducible k-points. The sums over the Fermi surface are at 300 K, without spin–orbit coupling. The plasma frequency is Drude's, unscreened. All electrons are taken to have one mean free path λ, which isn't calculated. Correlations that make electrons heavier are left out.", "These are the figures of the magnetic order that is given, and can change much with that order.", "The remaining notes are on the crystal's structure and ground state.", "Without a U, r²SCAN can turn an insulating oxide or halide with moments into a metal.", "The magnetic orders were compared without spin–orbit coupling, which is strong on Ir, and can change which is lowest.", "r²SCAN can give a metal moments that are too large, or that the real one lacks, and can choose the wrong order."], "caution": "The crystal's structure or ground state is in some doubt; see the notes after the results.", "structure": {"cell": {"a": 6.937, "b": 11.86, "c": 6.475, "beta": 112.48}, "sites": [["Cs", "4g", 0, 0.169, 0], ["Rb", "2c", 0, 0, 0.5], ["Rb", "4h", 0, 0.3418, 0.5], ["Ir", "2b", 0, 0.5, 0], ["O", "4i", 0.3316, 0, 0.1799], ["O", "8j", 0.1763, 0.3859, 0.1899]], "relaxed_in": "r²SCAN", "starting_structure": "a calculated one from the Alexandria database"}, "values": {"plasma_frequency_eV": 0.76, "rms_fermi_velocity_1e5_m_per_s": 0.89, "resistivity_times_mean_free_path_1e-16_ohm_m2": 83.5, "lowest_plasma_frequency_eV": 0.51, "highest_plasma_frequency_eV": 1.03, "resistivity_times_mean_free_path_along_best_axis_1e-16_ohm_m2": 51.1, "resistivity_times_mean_free_path_along_worst_axis_1e-16_ohm_m2": 166, "spin_polarisation_of_current_percent": 100}, "ground_state": {"method": "r²SCAN", "program": "dft", "energy_above_hull_meV_per_atom": 23, "magnetic_order": "ferromagnetic", "kind_of_order_is_decided_in_this_method": false}, "notes_on_the_results": {"notes": ["The plasma frequency is 1.03 eV along [101], 0.65 at 5° from [10−1] and 0.51 along b, with a root mean square of 0.76.", "The resistivity times λ is 51.1 × 10⁻¹⁶ Ω m² at 3° from [101], 97.0 at 2° from [10−1] and 166 along b, with a harmonic mean of 83.5.", "The mean plasma frequency is 0.76 eV for the majority spin and 0.00 eV for the minority spin, which add in squares. In these sums the two spins have 0.58 and 0.00 states per eV and atom. With one relaxation time, the current's spin polarisation is 100%, in favour of the majority spin.", "The remaining notes are on the crystal's structure and ground state.", "The magnetic order is undecided, since the lowest states are too close to rank with confidence.", "Spin–orbit coupling takes the ground state's density of states at the Fermi level from 0.54 to 0.40 per eV per atom."]}, "run_times": {"this_property": ["r²SCAN single point with band energies, 8 runs (12 atoms, 8×8×8 k-mesh, spin-polarised): from 36 s (bands at 320 k-points) to 1.8 min (bands at 955 k-points) on 16 vCPUs, summing to 9.0 min.", "BoltzTraP2, band interpolation and Boltzmann transport, 4 runs (12 atoms, 4 bands): from 3 s (100 irreducible k-points) to 17 s (1,910 irreducible k-points) on 4 vCPUs (AMD EPYC), summing to 28 s.", "Together these used 2.4 vCPU-hours."]}}